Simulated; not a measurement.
{"formula": "Mn2V3O8", "space_group": "C2/m", "property": "dielectric response", "method": {"name": "r²SCAN+U (U = 1.7 eV on Mn and 1 eV on V) finite displacements for the vibrations and the Born charges, by forces and Berry phases, and HSE06 perturbation theory for the electronic permittivity, at 0 K, in its magnetic order and averaged over that order's domains", "program": "dft", "known_error": "In our tests of this method on magnetic insulators in which HSE06 gave a value, most of them with a U, the electronic permittivity was typically 5% from the measured one (12 crystals, whose mean errors reached 10%), and the static one typically 7% (15, many measured at room temperature, whose mean errors reached 21%)."}, "notes": ["Perturbation theory here doesn't take r²SCAN with spin, so the electronic permittivity is HSE06's, on the same structure.", "The indices and the reflectance, at normal incidence, hold well below the gap and above the vibrations, and the polarisability is by Clausius and Mossotti's relation. A single permittivity is a mean over directions, and the single index and the reflectance follow from the mean electronic permittivity. The principal indices are listed lowest first, and the birefringence is their spread.", "Tensors have x along a and y in the plane of a and b, and a Born tensor is that of the atom at its site's listed position, with a row for each direction of the field. An element's sites are numbered in the structure's order.", "The listed frequencies are harmonic, at Γ and transverse, with each degenerate set given once. Stability away from Γ wasn't calculated.", "The remaining notes are on the crystal's structure and ground state.", "In our tests on oxides, the gap in r²SCAN with a U missed measured ones by 0.5 eV on average, and was about as often too wide as too narrow.", "r²SCAN+U can choose the wrong magnetic order, or give one to a crystal that really has none."], "caution": "Some of these results are doubtful; see the notes after them.", "values": {"static_permittivity": 26.6, "electronic_permittivity": 5.22, "ionic_permittivity": 21.4, "refractive_index": 2.28, "principal_refractive_indices": [2.066, 2.286, 2.481], "birefringence": 0.415, "reflectance_below_the_gap": 0.153, "electronic_polarisability_Å3_per_formula_unit": 19.9, "static_permittivity_tensor": [[13.8, 0, -0.9], [0, 20.5, 0], [-0.9, 0, 45.6]], "electronic_permittivity_tensor": [[4.27, 0, 0.02], [0, 5.23, 0], [0.02, 0, 6.16]], "born_charges_e": [{"site": "Mn", "mean": 2.63, "tensor": [[3.22, 0, 0.26], [0, 2.12, 0], [0.73, 0, 2.54]]}, {"site": "V1", "mean": 5.16, "tensor": [[3.61, 0, -1.41], [0, 4.24, 0], [-1.6, 0, 7.62]]}, {"site": "V2", "mean": 4.61, "tensor": [[2.28, 0, 0.22], [0, 5.44, 0], [0.31, 0, 6.11]]}, {"site": "O1", "mean": -2.56, "tensor": [[-1.55, 0, 0.01], [0, -2.23, 0], [-0.09, 0, -3.9]]}, {"site": "O2", "mean": -2.26, "tensor": [[-2.03, 0, 0.51], [0, -3.24, 0], [0.46, 0, -1.51]]}, {"site": "O3", "mean": -2.5, "tensor": [[-1.86, -0.38, -0.15], [-0.32, -2.11, 0.73], [-0.3, 0.44, -3.52]]}], "infrared_active_frequencies_cm-1": [151, 166, 186, 206, 251, 256, 306, 317, 323, 348, 436, 443, 478, 509, 533, 620, 630, 665], "permittivity_that_each_adds": [4.26, 0.25, 3.51, 0.95, 0.32, 4.79, 2.66, 0.93, 0.8, 0.03, 0.1, 0.8, 0.07, 0.09, 1.45, 0.14, 0.03, 0.22], "other_optical_frequencies_cm-1": [136, 164, 180, 211, 230, 252, 291, 344, 369, 382, 421, 454, 485, 539, 582, 615, 679, 690], "highest_polar_longitudinal_frequency_cm-1": 817}, "structure": {"cell": {"a": 10.594, "b": 5.975, "c": 4.832, "beta": 111.08}, "sites": [["Mn", "4i", 0.2763, 0, 0.8408], ["V", "2a", 0, 0, 0], ["V", "4h", 0, 0.2732, 0.5], ["O", "4i", 0.1025, 0, 0.3977], ["O", "4i", 0.3945, 0, 0.5764], ["O", "8j", 0.1128, 0.2244, 0.8907]], "relaxed_in": "r²SCAN+U (U = 1.7 eV on Mn and 1 eV on V)", "starting_structure": "a calculated one from the Alexandria database"}, "ground_state": {"method": "r²SCAN+U", "program": "dft", "energy_above_hull_meV_per_atom": 27, "magnetic_order": "antiferromagnetic"}, "notes_on_the_results": {"notes": ["Of the 21.4 that the ions add to the mean permittivity, 4.79 comes from the vibration at 256 cm⁻¹ (kinetic energy 61% O, 24% V and 16% Mn), 4.26 from that at 151 cm⁻¹ (80% V and 10% O) and 3.51 from that at 186 cm⁻¹ (63% Mn and 30% O). The polar vibrations' mean frequency, weighted by what each adds and taken over inverse squares, is 217 cm⁻¹.", "The lowest optical vibration's kinetic energy is 65% Mn and 32% V, and the highest one's 95% O.", "Where the gap without exact exchange is narrow or closed, as it is here, HSE06's electronic permittivity can be far off.", "The structure's symmetry forbids piezoelectricity.", "For comparison, the crystal was relaxed again and calculated wholly in PBEsol, with a U of 3.9 eV on Mn and 2.4 eV on V. Its volume there is 0.2% smaller. Its gap on the k-mesh is then 0.99 eV. That gives a mean electronic permittivity of 6.49 and a static one of 26.8, with the lowest vibration at 135 cm⁻¹. That relaxation, and any run in PBEsol with phonons or Berry phases, count in this record's times, but not in its values."]}, "run_times": {"this_property": ["r²SCAN+U finite-difference Γ-point phonons with their ground state (26 atoms, 100 k-points, spin-polarised): 44 min on 16 vCPUs (Intel Xeon).", "r²SCAN+U single point with Berry-phase polarisation, 40 runs (26 atoms, 192 k-points, spin-polarised): 37 s to 3.4 min each on 16 vCPUs, summing to 81 min.", "HSE06 single point (26 atoms, 30 k-points, spin-polarised): 9.4 min on 16 vCPUs (Intel Xeon).", "HSE06 DFPT permittivity and Born charges with their ground state (26 atoms, 30 k-points, further k-points of its own for the field's response, spin-polarised): 13 min on 32 vCPUs (Intel Xeon).", "PBEsol+U single point, 2 runs (26 atoms, 32 k-points, spin-polarised): 20 s each on 4 vCPUs (AMD EPYC).", "PBEsol+U single point, 2 runs (26 atoms, spin-polarised): 23 s (140 k-points) and 31 s (192 k-points) on 16 vCPUs (AMD EPYC).", "PBEsol+U search for the lowest filling of the orbitals (26 atoms, 12 k-points, spin-polarised, light settings): 94 s on 4 vCPUs (AMD EPYC).", "PBEsol+U relaxation (26 atoms, 72 k-points, spin-polarised, 6 steps): 32 s on 16 vCPUs (AMD EPYC).", "PBEsol+U single point with band energies, 3 runs (26 atoms, 140 k-points, spin-polarised): from 24 s (bands at 15 k-points) to 63 s (bands at 261 k-points) on 16 vCPUs (AMD EPYC), summing to 2.2 min.", "PBEsol+U DFPT Γ-point phonons, permittivity and Born charges with their ground state (26 atoms, 100 k-points, further k-points of its own for the field's response, spin-polarised): 4.1 min on 16 vCPUs (AMD EPYC).", "Together these used 45 vCPU-hours."]}}